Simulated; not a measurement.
{"formula": "V3Fe3C", "space_group": "Fd-3m", "property": "magnetic ground state among collinear orders", "method": {"name": "r²SCAN", "program": "dft", "known_error": "On metals of V to Ni other than oxides and halides in our tests, it told rightly whether a magnet has a net moment or is an antiferromagnet in 82 of 96, made strong magnets' net moments 14% too large on average, and gave moments to 13 of 22 that have no magnetic order. Its competing phases and elements may have used one too. Put on one zero, their energies agreed within 0.13 meV per atom in nine of ten, but about one magnetic run in fifty ended in another state."}, "notes": ["The moments are spins alone, and a site's is that within a sphere whose radius is about 0.4 of its atom's shortest bond.", "A label such as Fe1 counts that element's sites, in the structure's order.", "The polarisation is averaged over about 0.1 eV.", "Moments that are too large can reverse the polarisation's sign, as they do in iron.", "r²SCAN puts the magnetic metals Cr, Fe and Co too low in energy beside many of their compounds, so one that has been made can seem unstable, most of all where that element is among its competing phases.", "In our tests r²SCAN made most magnetic metals' net moments too large, a few by over half. A weak moment can be several times too large, and even a large one may not be real."], "caution": "Some of these results are doubtful; see the notes after them.", "structure": {"origin_choice": 2, "cell": {"a": 10.857}, "sites": [["V", "48f", 0.4357, 0.125, 0.125], ["Fe", "16c", 0, 0, 0], ["Fe", "32e", 0.2098, 0.2098, 0.2098], ["C", "16d", 0.5, 0.5, 0.5]], "relaxed_in": "r²SCAN", "starting_structure": "a calculated one from the Materials Project"}, "values": {"magnetic_order": "ferrimagnetic", "kind_of_order_is_decided_in_this_method": true, "net_moment_μB_per_formula_unit": 4.63, "magnetisation_T": 0.67, "site_moments_μB": {"V": -0.6, "Fe1": 2.33, "Fe2": 2.5, "C": 0.1}, "spin_polarisation_at_fermi_level_percent": 6, "list_of_orders": [{"order": "parallel spins on Fe1 and Fe2 with V opposed", "energy_meV_per_magnetic_atom": 0}, {"order": "spins opposed in half of the Fe1–Fe2 pairs at 2.36 Å, none of the Fe2–Fe2 pairs at 2.60 Å and none of the Fe1–Fe1 pairs at 3.84 Å", "energy_meV_per_magnetic_atom": 95}, {"order": "spins opposed in half of the Fe1–Fe2 pairs at 2.36 Å, none of the Fe2–Fe2 pairs at 2.60 Å and 2/3 of the Fe1–Fe1 pairs at 3.84 Å", "energy_meV_per_magnetic_atom": 96}]}, "ground_state": {"method": "r²SCAN", "program": "dft", "energy_above_hull_meV_per_atom": 98}, "notes_on_the_results": {"notes": ["By their coarse meshes of k-points, the list's energies can be several meV off.", "Spins are parallel out to 2.36 Å, and opposed in all of the Fe2–V pairs at 2.55 Å and in none of the Fe2–Fe2 pairs at 2.60 Å.", "This is the lowest state found from 16 collinear starts. The list's distances and energies, per V or Fe atom, are from rougher runs with fewer k-points, on the structure relaxed from parallel spins. With the two compared states relaxed and with the full k-points, the best other state whose large spins aren't parallel lies 90 meV per V or Fe atom higher. The list leaves out further states, from +102 up."]}}